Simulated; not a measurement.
{"material": "amorphous Si₂₀In₁₂Te₆₈", "nominal_atomic_percent": {"In": 12.0, "Si": 20.0, "Te": 68.0}, "how_its_cells_were_made": "A learned potential (a NEP) cooled 6 melts of about 100 atoms (starting temperature 1200 K) at 0.7 K/ps, under 0.3 GPa, and another, PET-MAD, annealed them. VASP, in r²SCAN+rVV10 without spin, then relaxed each glass's atoms and volume at 0 K. The melts were cooled under a load, which was chosen to bring six trial glasses near their measured densities. So fast a quench leaves more disorder than a real glass has, and the composition may really crystallise or unmix.", "cell": "Number 2 of 6. One cell's values scatter about the glass's.", "atoms_in_the_cell": {"In": 12, "Si": 20, "Te": 68}, "structure": {"method": "A learned potential's quench, last relaxed in r²SCAN+rVV10 by our DFT code.", "cubic_cell_side_angstrom": 15.262, "positions_angstrom": {"In": [[1.23, 6.33, 2.14], [5.84, 4.36, 6.29], [2.66, 2.61, 3.47], [14.61, 2.31, 6.14], [10.09, 11.67, 11.24], [12.22, 7.53, 1.23], [3.87, 10.44, 0.01], [1.92, 3.59, 14.63], [7.68, 14.12, 1.38], [10.15, 7.96, 10.34], [0.74, 13.76, 12.92], [1.51, 12.22, 9.12]], "Si": [[8.9, 5.01, 8.28], [11.18, 4.07, 0.02], [10.6, 11.06, 7.4], [5.79, 13.36, 14.03], [7.46, 5.09, 0.23], [11.2, 4.9, 8.6], [1.7, 9.08, 7.38], [5.45, 13.14, 7.71], [5.91, 0.18, 4.8], [14.76, 5.89, 7.94], [6.75, 6.4, 3.2], [8.89, 13.48, 6.15], [1.62, 8.48, 9.65], [12.07, 1.19, 13.85], [10.95, 9.76, 14.18], [15.18, 10.43, 2.41], [7.72, 12.87, 8.06], [14.75, 14.72, 3.74], [3.49, 5.96, 11.99], [9.11, 11.78, 4.41]], "Te": [[8.38, 7.73, 4.6], [3.94, 15.0, 14.84], [14.26, 8.17, 3.17], [0.26, 5.97, 14.68], [0.24, 3.95, 3.85], [7.84, 7.15, 8.99], [2.48, 3.67, 11.91], [3.34, 8.59, 2.1], [4.39, 11.11, 8.83], [10.0, 13.22, 2.54], [5.69, 0.55, 2.35], [11.88, 10.16, 9.42], [6.05, 3.63, 14.0], [0.29, 11.1, 6.86], [10.29, 1.71, 0.31], [0.27, 3.56, 8.46], [10.17, 9.4, 1.26], [7.16, 10.22, 3.84], [13.1, 3.49, 13.62], [1.3, 10.38, 11.27], [11.08, 0.24, 11.77], [11.38, 2.43, 8.65], [2.94, 0.02, 12.22], [11.53, 12.15, 13.59], [2.37, 7.55, 13.64], [5.03, 9.53, 12.89], [12.72, 0.7, 3.16], [1.47, 0.26, 2.19], [12.02, 4.91, 2.19], [4.25, 1.93, 5.72], [2.16, 15.0, 9.1], [7.73, 4.13, 2.53], [8.96, 9.32, 12.55], [15.03, 2.07, 0.74], [4.58, 6.19, 4.57], [4.56, 12.19, 12.12], [11.9, 1.77, 5.83], [4.99, 13.13, 5.23], [0.58, 15.0, 5.97], [3.73, 7.07, 9.73], [11.2, 13.55, 7.18], [13.95, 14.93, 14.79], [14.78, 7.2, 10.11], [7.83, 14.8, 13.88], [8.62, 4.57, 5.81], [8.27, 13.63, 10.39], [8.27, 0.62, 5.6], [6.43, 11.64, 0.53], [3.57, 4.44, 1.5], [9.56, 5.64, 14.15], [13.76, 12.44, 3.11], [6.37, 7.3, 0.84], [11.66, 5.7, 10.91], [5.39, 3.99, 9.01], [4.91, 15.25, 8.93], [12.8, 8.06, 13.78], [13.47, 0.48, 10.38], [2.11, 10.51, 3.67], [11.06, 10.21, 5.07], [15.22, 10.28, 15.16], [7.94, 2.96, 9.42], [8.15, 10.43, 7.87], [4.13, 9.37, 6.64], [14.29, 13.09, 10.8], [12.51, 6.1, 6.79], [1.81, 12.42, 0.02], [1.15, 6.89, 6.26], [6.02, 5.82, 12.34]]}}, "density": {"method": "The volume that VASP's r²SCAN+rVV10 gave after the learned potential's quench.", "known_error": "It was about 4% under the measured density in 32 chalcogenide glasses and films.", "g_per_cm3": 4.96}, "thermal_conductivity": {"method": "Calculated by the harmonic theory of Allen and Feldman, in r²SCAN+rVV10 without spin, by our plane-wave PAW DFT code. That relaxed the cell's atoms again at its volume, to 0.003 eV/Å, and found its force constants by perturbation theory, at 300 eV and Γ. They were interpolated to 4×4×4 wavevectors. The long-ranged forces of the Born charges are left out in this cell, where the filled and empty levels at that k-point, which may be a defect's, lie within 0.5 eV, and the levels there are smeared by 0.05 eV. A mode's diffusivity sums its couplings to the others by the heat flux, and we gave that sum's delta function a Gaussian's standard deviation of 0.32 meV, which is four spacings of the lower half of the modes. The modes have Bose–Einstein statistics, and the structure is frozen at every temperature. Anharmonicity, the long free paths of sound waves, any electrons' heat and a film's interfaces are left out.", "known_error": "It usually reads low, and it failed its check on changes. For about 35 chalcogenide glasses and films at room temperature, it gave a median of about 0.75 of the measured value, and 0.6 to 1.15 for eight in ten. Most bulk selenides read about 0.7, as did Ge₂Sb₂Te₅, the best-measured film, while one laboratory's films and two Te-rich glasses mostly read high. It followed the changes among bulk Ge–Ga–Se glasses, but among like tellurides it did worse than assuming none. Other temperatures are unchecked, and many such glasses soften or crystallise below 600 K.", "at_300_k_w_per_m_k": 0.112, "along_x_y_and_z_at_300_k_w_per_m_k": [0.102, 0.12, 0.113], "by_temperature_w_per_m_k": {"100 K": 0.105, "150 K": 0.109, "200 K": 0.11, "250 K": 0.111, "300 K": 0.112, "400 K": 0.112, "500 K": 0.112, "600 K": 0.112}}, "run_times": ["r²SCAN+rVV10 relaxation, perturbation theory and Allen–Feldman sums in our DFT code (100 atoms): 2,860 s on 16 vCPUs (AMD EPYC)."]}